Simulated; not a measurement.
{"formula": "LaOs2Si2", "space_group": "I4/mmm", "property": "phonon-limited electrical resistivity", "method": {"name": "Harmonic phonons and their coupling to the electrons by linear response in PBEsol, with spin–orbit coupling, and then the Boltzmann equation, whose result our own script scales to the converged plasma energy", "program": "dft", "known_error": "In our tests on 16 heavy metals it gave 0.6 to 1.3 times the measured resistivities, and typically 0.85 times."}, "notes": ["The mesh of phonons stands for a supercell 12 Å wide. The electrons' smearing of 0.4 eV, with which the phonons were calculated, can hide a weak charge-density wave. For the sums over the Fermi surface, the phonons and their coupling were interpolated onto a much denser mesh.", "The resistivity that is given without an axis is the inverse of the conductivity's mean over directions, the mean free path is a mean too, and the plasma energy a root mean square.", "In our tests on 19 superconductors, which were without spin–orbit coupling, λ in PBEsol missed the value inferred from experiment by a factor of 1.4 on average.", "It's in PBEsol since we don't run r²SCAN's linear response with spin–orbit coupling."], "caution": "Some of these results are doubtful; see the notes after them.", "structure": {"cell": {"a": 4.234, "c": 10.019}, "sites": [["La", "2a", 0, 0, 0], ["Os", "4d", 0, 0.5, 0.25], ["Si", "4e", 0, 0, 0.3612]], "relaxed_in": "r²SCAN", "starting_structure": "a calculated one from the Materials Project"}, "values": {"resistivity_300K_microohm_cm": 21, "resistivity_by_axis_300K_microohm_cm": {"a": 31, "c": 13}, "resistivity_rise_300K_percent_per_K": 0.37, "resistivity_77K_microohm_cm": 3.4, "resistivity_of_8nm_wire_along_best_of_three_axes_300K_microohm_cm": 22, "current_weighted_mean_free_path_300K_nm": 7.6, "drude_lifetime_300K_fs": 14, "electronic_thermal_conductivity_by_wiedemann_franz_300K_W_per_m_K": 35, "plasma_energy_eV": 4.1, "plasma_energy_by_axis_eV": {"a": 3.3, "c": 5.2}, "root_mean_square_fermi_speed_1e6_m_per_s": 0.48, "states_of_both_spins_at_fermi_level_per_eV_per_atom": 0.48, "electron_phonon_coupling_lambda": 0.29, "transport_electron_phonon_coupling": 0.31, "phonon_energy_below_which_half_of_the_transport_coupling_lies_meV": 14, "phonon_energy_below_which_half_of_the_resistivity_at_77K_lies_meV": 13}, "ground_state": {"method": "r²SCAN", "program": "dft", "energy_above_hull_meV_per_atom": 0, "magnetic_order": "none"}, "notes_on_the_results": {"notes": ["The values aren't for the structure given, but for the one to which it relaxes again in PBEsol without spin–orbit coupling, where its volume is 2.7% smaller.", "In μΩ cm, the resistivity is 1207 times the transport coupling, λ_tr, over the square of the plasma energy in eV, times 0.94 for how fully 300 K excites the phonons, and times 0.99 for the rest: the current favours the states that scatter least, and the bands change within kT of the Fermi level. The rise with temperature and the value at 77 K are by Ziman's formula, which at 77 K lay 10 to 80% above the full Boltzmann equation in our tests.", "The wire is a square one along c, the best of three directions at right angles, whose walls scatter every electron diffusely. Wires in other directions may differ: in our two tests on cubic metals, they gave up to 7% more in NiAl, and about twice as much in ReO₃.", "The mean free path isn't scaled to the converged plasma energy, and its convergence with the mesh for the Fermi surface wasn't checked. With an eighth of the points on the mesh for the Fermi surface, the resistivity comes out within 1%, and the wire's differs by under 1%. The full mesh's density of states is within 3% of the converged one. The phonons' own mesh wasn't refined. At q = (0.5, 0, 0.5) in the reciprocal axes of the cell that is given, where a distortion would double the primitive cell, the phonons are merely interpolated, so an instability there could be missed."]}, "run_times": {"this_property": ["PBEsol single point, 2 runs (5 atoms): 3 s (128 k-points) and 8 s (972 k-points) on 4 vCPUs (Intel Xeon).", "PBEsol relaxation (5 atoms, 400 k-points, 6 steps): 9 s on 4 vCPUs (Intel Xeon).", "PBEsol+SOC DFPT electron–phonon coupling with its ground state, Boltzmann resistivity and Eliashberg equations (5 atoms, 432 k-points, 16-point q-mesh, 8,192-point fine k- and q-mesh): 1.8 h on 60 vCPUs (Intel Xeon).", "Together these used 108 vCPU-hours."]}}